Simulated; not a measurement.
{"formula": "Zn4P6N12Te", "space_group": "I-43m", "property": "shifts of the vibrations at Γ with pressure", "method": {"name": "harmonic modes at Γ, from force constants by perturbation theory in r²SCAN, in cells with 2% less and more volume, with the shape and atoms relaxed", "program": "The DFT code, with our own scripts for the modes and their slopes", "known_error": "In our tests on 14 insulators without moments, half of 62 measured slopes, all under 10 cm⁻¹ per GPa, were met within 0.4, and nine in ten within 1.1."}, "notes": ["A Grüneisen parameter is −d ln ν/d ln V, and a slope is that times the frequency over the bulk modulus, both at zero pressure and 0 K.", "In our tests, two codes' Grüneisen parameters differed by up to 0.15 for lines above 170 cm⁻¹, and mostly by up to 0.4 for those from 90 to 150, and none under 90 was compared. For a line near 90 cm⁻¹ that pressure softens fast, they were −5.9 and −4.4.", "Polar modes are taken at their transverse frequencies.", "The values leave out spin–orbit coupling.", "The remaining notes are on the crystal's structure and ground state.", "The gap in r²SCAN is typically 20 to 30% too narrow, by our tests.", "With spin–orbit coupling a gap in r²SCAN is usually too narrow, so it needn't be nearer the real one than the gap without."], "values": {"highest_mode_slope_cm-1_per_GPa": 5.8, "highest_mode_gruneisen_parameter": 0.85, "least_gruneisen_parameter_of_modes_from_50_cm-1": -0.22, "modes": [{"frequency_cm-1": 100, "symmetry": "T2", "allowed_in": "Raman and infrared", "gruneisen_parameter": 0.1, "slope_cm-1_per_GPa": 0.1, "kinetic_energy_and_motion": "Zn 44%, Te 41%"}, {"frequency_cm-1": 156, "symmetry": "T1", "allowed_in": "neither Raman nor infrared", "gruneisen_parameter": 0.4, "slope_cm-1_per_GPa": 0.4, "kinetic_energy_and_motion": "Zn 84%"}, {"frequency_cm-1": 182, "symmetry": "A1", "allowed_in": "Raman", "gruneisen_parameter": 2.31, "slope_cm-1_per_GPa": 2.5, "kinetic_energy_and_motion": "Zn 98%"}, {"frequency_cm-1": 182, "symmetry": "E", "allowed_in": "Raman", "gruneisen_parameter": 1.54, "slope_cm-1_per_GPa": 1.7, "kinetic_energy_and_motion": "Zn 98%"}, {"frequency_cm-1": 187, "symmetry": "T2", "allowed_in": "Raman and infrared", "gruneisen_parameter": 3.22, "slope_cm-1_per_GPa": 3.6, "kinetic_energy_and_motion": "Zn 58%, Te 39%"}, {"frequency_cm-1": 202, "symmetry": "T2", "allowed_in": "Raman and infrared", "gruneisen_parameter": 0.71, "slope_cm-1_per_GPa": 0.9, "kinetic_energy_and_motion": "Zn 45%, N 34%, P 20%"}, {"frequency_cm-1": 268, "symmetry": "T1", "allowed_in": "neither Raman nor infrared", "gruneisen_parameter": 0.13, "slope_cm-1_per_GPa": 0.2, "kinetic_energy_and_motion": "N 57%, P 36%"}, {"frequency_cm-1": 286, "symmetry": "T2", "allowed_in": "Raman and infrared", "gruneisen_parameter": 0.49, "slope_cm-1_per_GPa": 0.8, "kinetic_energy_and_motion": "N 74%"}, {"frequency_cm-1": 289, "symmetry": "A2", "allowed_in": "neither Raman nor infrared", "gruneisen_parameter": -0.22, "slope_cm-1_per_GPa": -0.4, "kinetic_energy_and_motion": "P 78%, N 22%"}, {"frequency_cm-1": 381, "symmetry": "T1", "allowed_in": "neither Raman nor infrared", "gruneisen_parameter": 0.42, "slope_cm-1_per_GPa": 1.0, "kinetic_energy_and_motion": "N 58%, P 37%"}, {"frequency_cm-1": 397, "symmetry": "E", "allowed_in": "Raman", "gruneisen_parameter": 0.36, "slope_cm-1_per_GPa": 0.9, "kinetic_energy_and_motion": "N 79%, P 20%"}, {"frequency_cm-1": 404, "symmetry": "A1", "allowed_in": "Raman", "gruneisen_parameter": 0.26, "slope_cm-1_per_GPa": 0.6, "kinetic_energy_and_motion": "N 99%"}, {"frequency_cm-1": 436, "symmetry": "T2", "allowed_in": "Raman and infrared", "gruneisen_parameter": 0.38, "slope_cm-1_per_GPa": 1.0, "kinetic_energy_and_motion": "N 86%"}, {"frequency_cm-1": 509, "symmetry": "T1", "allowed_in": "neither Raman nor infrared", "gruneisen_parameter": 0.37, "slope_cm-1_per_GPa": 1.1, "kinetic_energy_and_motion": "P 61%, N 36%"}, {"frequency_cm-1": 555, "symmetry": "T2", "allowed_in": "Raman and infrared", "gruneisen_parameter": 0.79, "slope_cm-1_per_GPa": 2.6, "kinetic_energy_and_motion": "P 50%, N 49%"}, {"frequency_cm-1": 589, "symmetry": "T2", "allowed_in": "Raman and infrared", "gruneisen_parameter": 0.74, "slope_cm-1_per_GPa": 2.6, "kinetic_energy_and_motion": "P 51%, N 47%"}, {"frequency_cm-1": 661, "symmetry": "E", "allowed_in": "Raman", "gruneisen_parameter": 0.37, "slope_cm-1_per_GPa": 1.4, "kinetic_energy_and_motion": "P 56%, N 43%"}, {"frequency_cm-1": 717, "symmetry": "A1", "allowed_in": "Raman", "gruneisen_parameter": 1.36, "slope_cm-1_per_GPa": 5.8, "kinetic_energy_and_motion": "N 99%"}, {"frequency_cm-1": 726, "symmetry": "T1", "allowed_in": "neither Raman nor infrared", "gruneisen_parameter": 1.31, "slope_cm-1_per_GPa": 5.7, "kinetic_energy_and_motion": "N 73%, P 27%"}, {"frequency_cm-1": 750, "symmetry": "E", "allowed_in": "Raman", "gruneisen_parameter": 1.54, "slope_cm-1_per_GPa": 6.9, "kinetic_energy_and_motion": "N 87%"}, {"frequency_cm-1": 838, "symmetry": "T2", "allowed_in": "Raman and infrared", "gruneisen_parameter": 1.15, "slope_cm-1_per_GPa": 5.8, "kinetic_energy_and_motion": "P 57%, N 43%; stretches P–N"}, {"frequency_cm-1": 884, "symmetry": "T2", "allowed_in": "Raman and infrared", "gruneisen_parameter": 1.09, "slope_cm-1_per_GPa": 5.8, "kinetic_energy_and_motion": "N 52%, P 48%; stretches P–N"}, {"frequency_cm-1": 972, "symmetry": "A2", "allowed_in": "neither Raman nor infrared", "gruneisen_parameter": 1.11, "slope_cm-1_per_GPa": 6.5, "kinetic_energy_and_motion": "N 78%, P 22%; stretches P–N"}, {"frequency_cm-1": 1025, "symmetry": "T2", "allowed_in": "Raman and infrared", "gruneisen_parameter": 1.08, "slope_cm-1_per_GPa": 6.6, "kinetic_energy_and_motion": "N 83%, P 17%; stretches P–N"}, {"frequency_cm-1": 1041, "symmetry": "T1", "allowed_in": "neither Raman nor infrared", "gruneisen_parameter": 1.07, "slope_cm-1_per_GPa": 6.6, "kinetic_energy_and_motion": "N 84%, P 16%; stretches P–N"}, {"frequency_cm-1": 1123, "symmetry": "E", "allowed_in": "Raman", "gruneisen_parameter": 0.83, "slope_cm-1_per_GPa": 5.6, "kinetic_energy_and_motion": "N 89%; stretches P–N"}, {"frequency_cm-1": 1144, "symmetry": "T1", "allowed_in": "neither Raman nor infrared", "gruneisen_parameter": 0.85, "slope_cm-1_per_GPa": 5.8, "kinetic_energy_and_motion": "N 84%, P 15%; stretches P–N"}], "bulk_modulus_GPa": 167}, "structure": {"cell": {"a": 8.3}, "sites": [["Zn", "8c", 0.1804, 0.1804, 0.1804], ["P", "12d", 0.25, 0.5, 0], ["N", "24g", 0.1423, 0.1423, 0.4172], ["Te", "2a", 0, 0, 0]], "relaxed_in": "r²SCAN", "starting_structure": "a guess, made by putting other elements into another crystal's structure, and relaxing or resizing it with learned potentials"}, "ground_state": {"method": "r²SCAN", "program": "dft", "energy_above_hull_meV_per_atom": 0, "magnetic_order": "none"}, "notes_on_the_results": {"notes": ["A separate calculation of its harmonic spectrum, by frozen waves, found no imaginary mode at its own wavevectors."]}, "run_times": {"this_property": ["r²SCAN relaxation in a fixed cell, 3 runs (23 atoms, 6×6×6 k-mesh): from 12 s (2 steps) to 33 s (4 steps) on 16 vCPUs, summing to 66 s.", "r²SCAN DFPT Γ-point phonons with their ground state, 3 runs (23 atoms, 32 k-points): 32 to 37 s each on 16 vCPUs (Intel Xeon), summing to 1.7 min.", "Together these used 45 vCPU-minutes."]}}